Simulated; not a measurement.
{"formula": "Ba2CaZn3F12", "space_group": "R-3m", "property": "relaxed structure and formation energy", "method": {"name": "r²SCAN", "program": "dft", "known_error": "On oxides and halides in our tests, it missed measured formation enthalpies by 0.07 eV per atom and volumes by 1% on average. Its competing phases and elements may have used any of our builds. Put on one zero, their energies agreed within 0.13 meV per atom in nine of ten, but about one magnetic run in fifty ended in another state."}, "notes": ["A learned potential took the relaxation's first steps, and DFT finished it. No distortion of lower symmetry was looked for, except any that an order of spins or orbitals brings, so the crystal may be unstable against one.", "The hull is built from a list of measured and predicted phases of these elements, in the same method. Most of those were relaxed by a learned potential and then loosely by DFT, which in a few left the potential's cell as it was.", "A label such as F1 counts that element's sites, in the structure's order.", "The formation energy is relative to bcc Ba, fcc Ca, hcp Zn and F₂ molecules.", "Our list of phases has no other structure of this formula, so none was compared.", "The gap of a halide in r²SCAN is typically 25 to 35% too narrow, by our tests."], "values": {"formation_energy_eV_per_atom": -3.318, "energy_above_hull_meV_per_atom": 100, "cohesive_energy_eV_per_atom": 4.49, "band_gap_eV": 5.1, "gap_is_direct": true, "least_direct_gap_eV": 5.1, "density_g_per_cm3": 4.78, "volume_Å3_per_atom": 14.26, "magnetic_order": "none", "dimensions_of_bonding": 3, "is_polar": false, "nearest_neighbours_Å": {"Zn–F": 1.99, "Ca–F": 2.45, "Ba–F": 2.53}, "neighbours": {"Ba": "6 F (3 at 2.53 and 3 at 2.85 Å) [distorted BaF₆ trigonal prism; 3 more F at 3.40 Å]", "Ca": "12 F (6 at 2.45 and 6 at 2.93 Å) [distorted CaF₁₂ icosahedron]", "Zn": "6 F (4 at 1.99 and 2 at 2.04 Å) [ZnF₆ octahedron, angles 81 to 99°]", "F1": "2 Zn at 1.99 Å (132° apart), 1 Ba at 2.85 Å and 1 Ca at 2.93 Å", "F2": "1 Zn at 2.04 Å, 1 Ca at 2.45 Å and 1 Ba at 2.53 Å"}, "shortest_distances_of_other_pairs_Å": {"Ca–Zn": 3.51, "Zn–Zn": 3.63, "Ba–Ba": 3.79}, "lowest_mixture_of_other_formulas": [{"formula": "Ba2Zn3F10", "space_group": "C2/m", "share_of_atoms": 0.833, "formation_energy_eV_per_atom": -3.253, "structure_is_from": "the Materials Project"}, {"formula": "CaF2", "space_group": "Fm-3m", "share_of_atoms": 0.167, "formation_energy_eV_per_atom": -4.245, "structure_is_from": "the Materials Project"}], "energy_above_that_mixture_meV_per_atom": 100}, "structure": {"cell": {"a": 7.255, "c": 16.894}, "sites": [["Ba", "6c", 0, 0, 0.3879], ["Ca", "3a", 0, 0, 0], ["Zn", "9d", 0.5, 0, 0.5], ["F", "18h", 0.1376, 0.8624, 0.1401], ["F", "18h", 0.1484, 0.8516, 0.7132]], "relaxed_in": "r²SCAN", "before_relaxation": {"source": "a calculated one from the Alexandria database", "space_group": "R-3m", "cell": {"a": 7.374, "c": 17.265}, "sites": [["Ba", "6c", 0, 0, 0.386], ["Ca", "3a", 0, 0, 0], ["Zn", "9d", 0.5, 0, 0.5], ["F", "18h", 0.1385, 0.8615, 0.1401], ["F", "18h", 0.1493, 0.8507, 0.7131]]}}, "notes_on_the_results": {"notes": ["Through its 6 F, Ba shares edges with 3 Ca, and corners with 9 Zn. Through its 12 F, Ca shares faces with 6 Zn, and edges with 6 Ba. Through its 6 F, Zn shares faces with 2 Ca, and corners with 6 Ba and 4 Zn (Zn–F–Zn 132°).", "No moments survive from a start with parallel spins.", "The band gap is direct, at Γ."]}, "run_times": {"relaxation_and_ground_state": ["The learned potential PET-MAD, first guess at the structure, which DFT may not use (18 atoms): 10 s on 4 vCPUs (AMD EPYC).", "r²SCAN single point, 2 runs (18 atoms): 22 s (50 k-points, spin-polarised) and 24 s (175 k-points) on 4 vCPUs (AMD EPYC).", "r²SCAN relaxation (18 atoms, 50 k-points, 5 steps): 18 s on 4 vCPUs (AMD EPYC).", "r²SCAN single point with band energies, 2 runs (18 atoms, 50 k-points): 12 s (bands at 3 k-points) and 25 s (bands at 32 k-points) on 4 vCPUs (AMD EPYC).", "Together these used 7.4 vCPU-minutes."]}}